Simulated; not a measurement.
{"title": "CF₄ breaking its C–F bond, on bare Cu₂O(111)", "sort": "an etchant's dissociation", "process": "chemical etching, by neutral molecules or atoms in a vacuum, with no ions, light or solvent", "equation": "the surface + CF₄(g) → CF₃ (near the surface, with no covalent bond to it) + F (on 1 Cu), with the surface's Cu78–Cu90 and Cu80–Cu88 formed", "notation": "A star marks an atom that is bound to the rest of the solid, a dot a dangling bond, and (g) one molecule or atom in the gas.", "surface": "bare Cu₂O(111).", "molecules": ["CF₄, carbon tetrafluoride"], "series": [{"series": "A molecule breaks one of its bonds on a bare surface (the surface: bare Cu₂O(111))", "what_changes": "the etchant", "here": "CF₄"}, {"series": "A molecule breaks one of its bonds on a bare surface (the etchant: CF₄)", "what_changes": "the surface and its site", "here": "bare Cu₂O(111)"}], "method": {"slab": "The slab was cut from the bulk crystal, with 4 trilayers, of which the lowest 2 are held. Its back is bare and relaxed. For this record DFT relaxed all but the 48 held atoms of the slab's 96 (Cu₆₄O₃₂), in a periodic cell of 11.96 by 11.96 Å at 120° (1.24 nm²) that is 25 Å high. The cell's sides and the held atoms' places were set beforehand, with our DFT code, another plane-wave PAW code.", "dft": "Plane-wave PAW DFT in VASP 6.6.1, with a cutoff of 500 eV, the Γ point alone, Gaussian smearing of 0.01 eV and a dipole correction. Each gas is one molecule in a box, at the same cutoff. The PAW datasets are VASP's C_GW_new, Cu_GW, F_GW_new and O_GW_new, whose projectors are applied in real space on slabs. Structures were converged on r²SCAN+rVV10's own forces, to 0.03 eV/Å unless a doubt says otherwise, by our optimiser, in which a learned potential only chooses the next point. Each energy is then a single point from a fresh start, with its total moment held at a whole number. Where a closed shell on a slab had orbitals that polarise easily, or a narrow gap, a start with opposed moments was tried too, and a triplet if that won, if the gap was narrow or, in r²SCAN+rVV10, if one atom had filled and empty levels close together. A molecule with a small gap was tried at other total moments. Other methods began from r²SCAN+rVV10's moments, and on a slab kept an open shell's total. The lowest state is given, and that search can miss a lower one. The values in HSE06-D3(BJ), rev-vdW-DF2 and RPBE are such single points on r²SCAN+rVV10's structures, and not those methods' own minima or saddles. RPBE has no dispersion term, so can put a state that dispersion binds, as it does a large adsorbed molecule, far too high. Short launches in RPBE start each run, seed its spins, and print the charges of r²SCAN+rVV10's orbitals, which they then hold still. Their energies and forces, of which VASP can warn, aren't used. HSE06's exact exchange is on VASP's coarser grid (PRECFOCK = Fast), which by an estimate puts about 1% of such cases off by 0.02 to 0.05 eV, or over 10% of a small value.", "search": "Paths were searched with the potential PET-MAD (PET-MAD-S 1.6, learned from r²SCAN without spin), with D3(BJ) added. From 2 choices of reacting atoms it relaxed 110 poses with the bonds half made, tried to climb from 19 of them to saddles, and drove the bonds from 10 other starts, and found 10 paths, repeats included. 2 of the lowest paths were then tried in DFT. The record gives one that runs downhill from the gas if there is one, and otherwise the lowest, preferring those without side reactions. Each saddle has a negative curvature in DFT, and was followed down on both sides. A lower path, or another reaction altogether, may exist. Any barrier between the gas and the path's start wasn't searched for in DFT. Beside those counts, a second search from 36 new starts, with another learned potential, offered DFT no further path. The lowest product was sought from poses of the whole gas, and then by 159 relaxations in another learned potential, with the fragments set down at random sites or as in like cases' products. DFT relaxed 4 of the forms that those searches gave. The times that are listed leave out those searches' runs on the potentials.", "zero_point_terms": "They are harmonic, from the vibrations of 13 atoms at and around the reacting bonds, with all the others held. DFT's are from central differences of 0.03 Å, which soften the turning of an X–H, so that a free H₂'s or HF's reads up to about 200i cm⁻¹. "}, "known_errors": ["This sort of step hasn't been checked against measurements. Where 17 saddles from the same search were set against experiments, mostly for small molecules on silicon and metals, r²SCAN+rVV10's energy from the gas was off by 0.38 eV on average (70% of their mean size), and too low in 16. These checks, and any counts of repeated searches, are from calculations in our DFT code, another code. The quickest 26 of 28 steps that were searched afresh in both codes had the same sort of outcome, though in one a search found only a part of the path. Their r²SCAN+rVV10 barriers and other energies differed by a mean 0.018 eV (under 2%), and by at most 0.05 eV but for two reaction energies (0.13 and 0.28 eV), whose searches probably found different products. The other 2 weren't compared.", "In a random 44 steps with a whole barrier, a harder search from another seed moved that by a mean 0.04 eV (3%), and lowered no highest saddle by over 0.05 eV, but in two it found only a barrier 0.3 or 0.5 eV (5 or 48%) higher. Of eight with a partial or stray path, it lowered one by 1.05 eV (75% of those barriers' mean). Of 11 with no barrier, it gave a saddle in one. ", "Energies are electronic ones, extrapolated to no smearing, with no zero-point, thermal or entropy terms and no spin–orbit coupling. They hold for this slab and coverage, and the slab's size wasn't varied for this case.", "The usual search tries only some starts, at nearby pairs of sites, so for a dissociation it can miss a much easier route, such as an attack from another side or by a farther atom."], "doubts": ["Some of these results are doubtful; see the notes after them."], "reacting_bonds": {"mechanism_searched": "One C–F bond parts. The halves were drawn towards open atoms of the surface, but are free to end anywhere, or to part further.", "site_and_mechanism": "with F drawn to Cu and C to O", "bonds_to_break": ["F98–C97"], "pairs_that_the_search_drew_together": ["Cu77–F98", "O96–C97"]}, "outcome": "One saddle was found on the path. The lowest product found with no other bond of the gas parted and the slab much as it was is CF₃ (on 1 O) + F (on 1 Cu). DFT also met a lower product, in which the slab has rebuilt, with its atoms moving by up to 1.6 Å, for a reaction energy of -0.96 eV in r²SCAN+rVV10.", "values": [{"quantity": "barrier", "definition": "The energy of the saddle less that of the adsorbed complex. The path itself starts 0.05 eV above the latter, and no barrier between those two was calculated.", "eV": {"r²SCAN+rVV10": 1.6, "HSE06-D3(BJ)": 2.2, "rev-vdW-DF2": 1.52, "RPBE": 1.49}, "agreement": "The slab's 3 methods with dispersion span 0.68 eV, or 43% of r²SCAN+rVV10's value.", "zero_point_term_to_add_eV": {"r²SCAN+rVV10": -0.09}}, {"quantity": "saddle's energy from the gas", "definition": "The energy of the saddle less that of the reactants apart. It's negative where the saddle lies below the gas's level.", "eV": {"r²SCAN+rVV10": 1.31, "HSE06-D3(BJ)": 2.02, "rev-vdW-DF2": 1.37, "RPBE": 1.75}, "agreement": "The slab's 3 methods with dispersion agree on the sign, and span 0.71 eV, or 54% of r²SCAN+rVV10's value. RPBE, without dispersion, has the same sign as r²SCAN+rVV10.", "zero_point_term_to_add_eV": {"r²SCAN+rVV10": -0.09}}, {"quantity": "reverse barrier", "definition": "The energy of the saddle less that of the path's end.", "eV": {"r²SCAN+rVV10": 0.1, "HSE06-D3(BJ)": 0.1, "rev-vdW-DF2": -0.09, "RPBE": -0.07}, "agreement": "The slab's 3 methods with dispersion disagree on the sign, and span 0.19 eV. RPBE, without dispersion, has the opposite sign to r²SCAN+rVV10.", "zero_point_term_to_add_eV": {"r²SCAN+rVV10": -0.02}}, {"quantity": "largest rise", "definition": "Each method's own largest rise from one state to a later one, between the reactants and the products, among the states that it calculated. In r²SCAN+rVV10 it's from the adsorbed complex to the saddle.", "eV": {"r²SCAN+rVV10": 1.6, "HSE06-D3(BJ)": 2.2, "rev-vdW-DF2": 1.61, "RPBE": 1.81}, "agreement": "The slab's 3 methods with dispersion span 0.60 eV, or 38% of r²SCAN+rVV10's value.", "zero_point_term_to_add_eV": {"r²SCAN+rVV10": -0.09}}, {"quantity": "adsorption energy", "definition": "The energy of the adsorbed complex less that of the reactants apart. It's negative where the gas binds, before it reacts. Only places near the reacting sites were searched.", "eV": {"r²SCAN+rVV10": -0.29, "HSE06-D3(BJ)": -0.18, "rev-vdW-DF2": -0.15, "RPBE": 0.26}, "agreement": "The slab's 3 methods with dispersion agree on the sign, and span 0.14 eV, or 48% of r²SCAN+rVV10's value. RPBE, without dispersion, has the opposite sign to r²SCAN+rVV10.", "zero_point_term_to_add_eV": {"r²SCAN+rVV10": 0.0}}, {"quantity": "reaction energy", "definition": "The energy of the path's end less that of the reactants apart. It's negative where the step releases energy. The product is the minimum in which this path ends, and may not be the lowest.", "eV": {"r²SCAN+rVV10": 1.21, "HSE06-D3(BJ)": 1.92, "rev-vdW-DF2": 1.46, "RPBE": 1.81}, "agreement": "The slab's 3 methods with dispersion agree on the sign, and span 0.71 eV, or 59% of r²SCAN+rVV10's value. RPBE, without dispersion, has the same sign as r²SCAN+rVV10.", "zero_point_term_to_add_eV": {"r²SCAN+rVV10": -0.06}}, {"quantity": "reaction energy to the lowest product found", "definition": "The energy of the same bond's splitting, to the lowest product of a separate search over sites and conformers, which a learned potential proposed and DFT relaxed. No path to that product was calculated. This case's series take this value. In it C97 is bonded to F99, F101, F100 and O94; F98 is bonded to Cu77. The lowest product also has Cu62–Cu82 and Cu78–Cu90 formed, and Cu78–Cu92 parted, which its energy includes.", "eV": {"r²SCAN+rVV10": -0.8, "HSE06-D3(BJ)": -0.66, "rev-vdW-DF2": -0.55, "RPBE": 0.05}, "agreement": "The slab's 3 methods with dispersion agree on the sign, and span 0.25 eV, or 31% of r²SCAN+rVV10's value. RPBE, without dispersion, has the opposite sign to r²SCAN+rVV10."}], "rate_constants": {"about": "log₁₀ of rates in s⁻¹ over one saddle at one site, by harmonic transition-state theory. Each takes its method's energies, and r²SCAN+rVV10's quantum vibrations of the atoms that the zero-point terms cover, with those under 50 cm⁻¹ raised to that. The spread is that of the methods with dispersion. It isn't the whole error, since tunnelling, other paths, anharmonic motion and the other atoms' entropy are left out. None is given where a barrier is too low for the theory, or from a molecule that the method binds by under 3kT. They haven't been checked against measurements, and aren't rates of growth or etching.", "tables": [{"of": "From the gas over the saddle. It's for a free site and an ideal gas at 1 Torr, and holds while adsorbed molecules mostly desorb again. None is given where they would mostly fill the site.", "rates": [{"celsius": 25, "log10_per_second": {"r²SCAN+rVV10": -18.0, "HSE06-D3(BJ)": -29.9, "rev-vdW-DF2": -19.0, "RPBE": -25.3}, "spread_in_decades": 11.9}, {"celsius": 250, "log10_per_second": {"r²SCAN+rVV10": -8.3, "HSE06-D3(BJ)": -15.1, "rev-vdW-DF2": -8.9, "RPBE": -12.5}, "spread_in_decades": 6.8}, {"celsius": 600, "log10_per_second": {"r²SCAN+rVV10": -2.9, "HSE06-D3(BJ)": -7.0, "rev-vdW-DF2": -3.3, "RPBE": -5.4}, "spread_in_decades": 4.1}]}, {"of": "From the adsorbed complex over the saddle. The molecule can desorb instead, so this doesn't rank gases by how readily they react.", "rates": [{"celsius": 25, "log10_per_second": {"r²SCAN+rVV10": -12.3, "HSE06-D3(BJ)": -22.5, "rev-vdW-DF2": -10.9, "RPBE": null}, "spread_in_decades": 11.6}, {"celsius": 250, "log10_per_second": {"r²SCAN+rVV10": -1.0, "HSE06-D3(BJ)": -6.8, "rev-vdW-DF2": -0.2, "RPBE": null}, "spread_in_decades": 6.6}, {"celsius": 600, "log10_per_second": {"r²SCAN+rVV10": 5.0, "HSE06-D3(BJ)": null, "rev-vdW-DF2": null, "RPBE": null}}]}, {"of": "Backwards from the path's end over the saddle.", "rates": [{"celsius": 25, "log10_per_second": {"r²SCAN+rVV10": 11.3, "HSE06-D3(BJ)": 11.4, "rev-vdW-DF2": null, "RPBE": null}}, {"celsius": 250, "log10_per_second": {"r²SCAN+rVV10": 12.0, "HSE06-D3(BJ)": 12.0, "rev-vdW-DF2": null, "RPBE": null}}]}]}, "notes": ["HSE06-D3(BJ)'s values, and any that build on them, are less sure for the saddle and the path's end, where r²SCAN+rVV10's gap is under 0.3 eV, since exact exchange on so few k-points can open a false gap."], "states": {"about": "All of these are r²SCAN+rVV10's, unless a key names another method. An atom's number is its place in the cell, and a bonded neighbour is any atom within about 1.3 times the sum of the covalent radii, which at a saddle can be a mere contact. Energies count from the surface before the step, with any arriving gas far away. An imaginary wavenumber is from DFT's curvature along a direction that the optimiser's model gave, so its size is roughly a lower limit. An atom's moment is that within its Voronoi cell. A slab's gap and edges are those of the whole thin slab at its k-points, surface states and underside included, so they aren't the material's own. Where a molecule has no bound empty level, its LUMO is a state of its box. The dipole is the whole cell's, and is positive where its positive end is on top. Bader's charges are from VASP's smooth valence density, in basins that critic2 found, and in tests lay up to 0.23 e from those of our DFT code (about 6% of Si's, and 10% of H's). ", "in_order": [{"state": "the surface before the step", "is": "a minimum", "bonded_neighbours_Å": {"Cu77": "O69 1.91, Cu86 2.38, Cu58 2.46, Cu84 2.51, Cu89 2.66, Cu64 2.76", "O96": "Cu88 1.80, Cu84 1.80, Cu91 1.80"}, "bader_charges_e": {"Cu77": 0.31, "O96": -1.04}, "gap_eV": {"r²SCAN+rVV10": 0.88, "HSE06-D3(BJ)": 2.05}, "band_edges_from_the_vacuum_eV": {"r²SCAN+rVV10": {"highest_filled": -5.2, "lowest_empty": -4.31}, "HSE06-D3(BJ)": {"highest_filled": -5.84, "lowest_empty": -3.79}}, "dipole_e_Å": 0.02}, {"state": "the arriving gas", "is": "a molecule of CF₄", "lengths_Å": {"F98–C97": 1.32}, "bonded_neighbours_Å": {"C97": "F100 1.32, F101 1.32, F98 1.32, F99 1.32", "F98": "C97 1.32"}, "bader_charges_e": {"C97": 2.64, "F98": -0.66}, "homo_lumo_gap_eV": {"r²SCAN+rVV10": 10.78, "HSE06-D3(BJ)": 11.86}}, {"state": "the adsorbed complex", "is": "a minimum off the path, the lowest that was found with the gas whole, which may lie at another site", "energy_eV": -0.29, "lengths_Å": {"F98–C97": 1.34, "F98–Cu77": 2.92, "F99–Cu81": 3.13}, "bonded_neighbours_Å": {"Cu77": "O69 1.91, Cu86 2.38, Cu58 2.45, Cu84 2.49, Cu64 2.69, Cu89 2.71, Cu56 2.77", "Cu81": "O93 1.80, O73 1.84, Cu80 2.38, Cu90 2.76, Cu53 2.81", "C97": "F100 1.32, F101 1.32, F99 1.33, F98 1.34", "F98": "C97 1.34", "F99": "C97 1.33"}, "bader_charges_e": {"Cu77": 0.33, "Cu81": 0.64, "C97": 2.63, "F98": -0.69, "F99": -0.67, "sum over the atoms from the gas": -0.05}, "gap_eV": {"r²SCAN+rVV10": 0.88, "HSE06-D3(BJ)": 2.05}, "dipole_e_Å": 0.11}, {"state": "the path's start", "is": "a minimum", "energy_eV": -0.23, "lengths_Å": {"F98–C97": 1.33, "Cu77–F98": 3.02, "O96–C97": 3.6}, "other_bonds_since_the_reactants": "Cu77–Cu81 and Cu78–Cu90 formed, and Cu77–Cu84 and Cu78–Cu92 parted"}, {"state": "the saddle", "is": "a saddle", "energy_eV": 1.31, "lengths_Å": {"F98–C97": 2.19, "Cu77–F98": 1.79, "O96–C97": 3.6}, "bonded_neighbours_Å": {"Cu77": "F98 1.79, O69 1.84, Cu86 2.63, Cu58 2.80", "O96": "Cu88 1.79, Cu84 1.81, Cu91 1.81", "C97": "F100 1.31, F99 1.31, F101 1.32", "F98": "Cu77 1.79"}, "bader_charges_e": {"Cu77": 0.63, "O96": -1.02, "C97": 2.11, "F98": -0.67, "sum over the atoms from the gas": -0.53}, "moments_muB": {"cell": 0.0, "C97": 0.55, "Cu77": -0.12, "Cu86": -0.12}, "gap_eV": {"r²SCAN+rVV10": 0.13, "HSE06-D3(BJ)": 0.65}, "dipole_e_Å": -0.06, "other_bonds_since_the_reactants": "Cu78–Cu90 and Cu80–Cu88 formed, and Cu77–Cu84 and Cu78–Cu92 parted"}, {"state": "the path's end", "is": "a minimum", "energy_eV": 1.21, "lengths_Å": {"F98–C97": 2.79, "Cu77–F98": 1.77, "O96–C97": 2.97}, "bonded_neighbours_Å": {"Cu77": "F98 1.77, O69 1.83, Cu86 2.62, Cu58 2.77", "O96": "Cu88 1.79, Cu84 1.81, Cu91 1.81", "C97": "F100 1.32, F99 1.32, F101 1.33", "F98": "Cu77 1.77"}, "bader_charges_e": {"Cu77": 0.62, "O96": -1.02, "C97": 1.98, "F98": -0.69, "sum over the atoms from the gas": -0.71}, "moments_muB": {"cell": 0.0, "C97": 0.72, "Cu86": -0.17}, "gap_eV": {"r²SCAN+rVV10": 0.12, "HSE06-D3(BJ)": 0.66}, "dipole_e_Å": -0.33, "other_bonds_since_the_reactants": "Cu78–Cu90 and Cu80–Cu88 formed, and Cu78–Cu92 parted"}]}, "structures": {"about": "Positions in Å of the reacting groups and the atoms that hold them, with the vacuum along +z. The minima and saddles are r²SCAN+rVV10's. The slab is periodic in its plane, so two bonded atoms may be printed a cell apart.", "the path's start": "Cu58 7.19 9.89 11.30; O69 5.69 10.70 12.11; Cu77 6.47 9.94 13.68; Cu81 7.27 12.47 14.04; Cu84 4.24 7.83 13.80; Cu86 7.51 7.79 14.01; Cu88 1.25 7.34 13.90; Cu89 8.95 10.03 13.99; Cu91 2.48 9.97 13.80; O96 2.64 8.31 14.48; C97 4.03 10.24 17.18; F98 5.01 9.97 16.32; F99 3.43 9.13 17.54; F100 4.54 10.84 18.24; F101 3.15 11.05 16.60", "the saddle": "Cu58 7.24 9.84 11.45; O69 5.71 10.70 12.07; Cu77 5.84 10.23 13.85; Cu81 7.03 12.86 14.11; Cu84 4.10 7.75 13.87; Cu86 7.33 8.06 13.78; Cu88 1.08 7.29 13.99; Cu89 8.73 10.46 13.77; Cu91 2.41 9.87 13.88; O96 2.50 8.20 14.58; C97 4.28 9.96 17.17; F98 5.74 9.70 15.56; F99 3.74 8.83 17.54; F100 4.95 10.53 18.15; F101 3.40 10.78 16.64", "the path's end": "Cu58 7.24 9.86 11.45; O69 5.70 10.74 12.04; Cu77 5.77 10.17 13.78; Cu81 7.04 12.90 14.10; Cu84 4.11 7.69 13.92; Cu86 7.30 8.04 13.79; Cu88 1.06 7.25 14.00; Cu89 8.75 10.49 13.75; Cu91 2.42 9.81 13.88; O96 2.49 8.14 14.58; C97 3.66 9.19 17.10; F98 5.84 9.39 15.37; F99 2.60 8.57 17.59; F100 4.60 9.32 18.01; F101 3.32 10.37 16.60"}, "notes_on_the_results": {"doubts": ["This is the stoichiometric face, whose singly bonded Cu have sunk sideways, 1.6 Å from their sites, and move easily. A face without them may be more stable, and wasn't tried.", "By the path's start, Cu78–Cu90 formed, and Cu78–Cu92 parted too. The search didn't ask for that, and the energies include it."]}, "run_times": ["search for the step's paths with the learned potential PET-MAD and D3(BJ) (101 atoms): 1,365 s on 16 vCPUs (AMD EPYC).", "starts for a second search with the learned potential PET-MAD and D3(BJ) (101 atoms): 416 s on 8 vCPUs (AMD EPYC).", "searches for saddles and their ends with a learned potential, and not DFT (101 atoms): 208 s on one shared H100.", "r²SCAN+rVV10 relaxation in VASP, with the learned potential PET-MAD choosing the steps, 9 runs (96 to 101 atoms): 1,013 to 3,437 s each on 32 vCPUs (AMD EPYC, Intel Xeon).", "r²SCAN+rVV10 single point in VASP, after a rough start in RPBE, 15 runs (96 to 101 atoms): 1,697 to 6,639 s each on 32 vCPUs (AMD EPYC, Intel Xeon).", "r²SCAN+rVV10 relaxation of a molecule in VASP, with the learned potential PET-MAD choosing the steps (5 atoms): 335 s on 8 vCPUs (AMD EPYC).", "r²SCAN+rVV10 single point of a molecule in VASP, after a rough start in RPBE (5 atoms): 136 s on 8 vCPUs (AMD EPYC).", "r²SCAN+rVV10 search for saddles and their ends in VASP, with the learned potential PET-MAD choosing the steps, 2 runs (101 atoms): 20,781 to 44,201 s each on 32 vCPUs (AMD EPYC).", "rev-vdW-DF2 single point in VASP, after a rough start in RPBE, 3 runs (96 to 101 atoms): 1,111 to 1,516 s each on 16 vCPUs (AMD EPYC, Intel Xeon).", "RPBE single point in VASP, after a rough start in RPBE, 3 runs (96 to 101 atoms): 627 to 1,059 s each on 16 vCPUs (AMD EPYC, Intel Xeon).", "HSE06-D3(BJ) single point in VASP, after a rough start in RPBE, 5 runs (96 to 101 atoms): 4,339 to 17,578 s each on 32 vCPUs (AMD EPYC, Intel Xeon).", "rev-vdW-DF2 single point of a molecule in VASP, after a rough start in RPBE (5 atoms): 41 s on 8 vCPUs (AMD EPYC).", "RPBE single point of a molecule in VASP, after a rough start in RPBE (5 atoms): 19 s on 8 vCPUs (AMD EPYC).", "HSE06-D3(BJ) single point of a molecule in VASP, after a rough start in RPBE (5 atoms): 29 s on 8 vCPUs (AMD EPYC).", "rev-vdW-DF2 single point in VASP, after a rough start in RPBE, 2 runs (101 atoms): 741 to 824 s each on 32 vCPUs (AMD EPYC, Intel Xeon).", "RPBE single point in VASP, after a rough start in RPBE, 2 runs (101 atoms): 466 to 719 s each on 32 vCPUs (AMD EPYC, Intel Xeon).", "r²SCAN+rVV10 force constants by finite differences in VASP, 4 runs (96 to 101 atoms): 7,916 to 27,796 s each on 32 vCPUs (AMD EPYC, Intel Xeon).", "r²SCAN+rVV10 force constants by finite differences in VASP (5 atoms): 697 s on 8 vCPUs (AMD EPYC)."]}